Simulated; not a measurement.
{"formula": "Zn2GaAl4", "space_group": "R-3m", "property": "Bader charges", "method": {"name": "r²SCAN, with Bader's analysis of the density", "program": "our DFT code", "known_error": "In our tests on over 100 crystals, our DFT code's and VASP's mean charges of an element differed by 0.01 e in the median, and by about 0.3 e at most, in perchlorates, where our DFT code's match a calculation with all the electrons."}, "notes": ["Sites are numbered by element in the order of the structure's list, and are given only where an element's atoms differ by 0.05 e or more.", "A Bader charge is not an oxidation state: in a salt it's usually smaller, and in an alloy it also counts how the atoms share the space.", "Our own script averages the atoms' charges, and gives any maximum of the density on a bond between two like atoms of a non-metal or metalloid to those atoms.", "Electrons between the atoms, as in an electride, count as an atom's unless the density has a maximum there."], "values": {"mean_charges_e": {"Zn": -0.37, "Ga": -0.39, "Al": 0.28}, "charges_of_unlike_sites_e": {"Al1": 0.19, "Al2": 0.37}, "mean_basin_volumes_Å3": {"Zn": 16.4, "Ga": 18.0, "Al": 14.8}}, "structure": {"cell": {"a": 2.814, "c": 48.07}, "sites": [["Zn", "6c", 0, 0, 0.4293], ["Ga", "3a", 0, 0, 0], ["Al", "6c", 0, 0, 0.1426], ["Al", "6c", 0, 0, 0.2841]], "relaxed_in": "r²SCAN", "starting_structure": "a calculated one from the Alexandria database"}, "ground_state": {"method": "r²SCAN", "program": "our DFT code", "energy_above_hull_meV_per_atom": 50, "magnetic_order": "none"}, "run_times": {"this_property": ["Our DFT code, r²SCAN single point with Bader charges (7 atoms, 1,058 k-points): 17 s on 4 vCPUs (AMD EPYC)."]}}